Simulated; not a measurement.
{"formula": "Si(SO4)2", "space_group": "C2/m", "property": "lattice thermal conductivity", "of": {"temperature_K": 300}, "method": {"name": "the phonons' Boltzmann equation with three-phonon, four-phonon and isotope scattering, and wave-like tunnelling between branches, on forces from r²SCAN+rVV10", "program": "The DFT code, phono3py 4.13 and FourPhonon 1.3, with our own scripts for the force constants", "known_error": "In our test of r²SCAN+rVV10 near 300 K on 14 crystals of layers or chains, and none of molecules, it was typically a factor of 1.4 from the measured value, and mostly too high."}, "notes": ["The crystal is taken as perfectly ordered, and any mixing of its elements on one kind of site, as in a solid solution, would usually lower the conductivity, and greatly if their masses differ widely.", "The conductivity is a mean over directions, for the perfect lattice as it is at 0 K, whether or not that survives to this temperature.", "The force constants were fitted to the forces in 128 randomly displaced supercells, with Born charges found by perturbation theory with r²SCAN.", "Across weak bonds the value is the least sure: in three layered crystals, other random supercells moved it by 11 to 24%, and the ratio of the best direction to the worst by up to 37%.", "The strongest bonds set the cubic forces' share, which says little of a loosely held atom.", "The carriers' medians are weighted by the heat that each mode carries, and that of the free path needn't be the product of the other two. These medians follow whichever modes still carry the heat, so more scattering can raise them.", "The carriers' speed along a direction is only its part that way, and the figures that name no direction are of the mean.", "Branches are counted from the lowest at each wavevector.", "The phonons' mesh has 770 wavevectors, and a listed mode's share of the heat is that of all its equivalent wavevectors together. The modes nearest Γ also stand for the longer waves that the mesh misses, so their shares, and those of the lowest frequencies, depend on the mesh. The four-phonon rates are sampled at random, so the lifetime and share of a mode that is scattered mostly that way can be far off.", "Tunnelling between branches is in the conductivity, and is left out of the shares of the heat and of the medians.", "An element's sites are numbered in the order in which the structure lists them.", "Wavevectors q are in the reciprocal axes of the conventional cell.", "The remaining notes are on the crystal's structure and ground state.", "The gap in r²SCAN+rVV10 is typically 20 to 30% too narrow, by our tests."], "caution": "Some of these results are doubtful; see the notes after them.", "values": {"conductivity_W_per_m_K": 6.5, "conductivity_by_axis_W_per_m_K": {"a": 1.4, "b": 0.75, "c": 18}, "principal_conductivities_W_per_m_K": [0.75, 1.1, 18], "isotopically_pure_conductivity_W_per_m_K": 6.5, "conductivity_in_100_nm_grains_W_per_m_K": 5.5, "conductivity_by_axis_within_one_100_nm_grain_W_per_m_K": {"a": 1.2, "b": 0.65, "c": 15}, "frequency_below_which_heat_is_carried_in_100_nm_grains_cm-1": {"50%": 135, "90%": 294}, "percent_of_heat_by_the_lowest_three_branches_in_100_nm_grains": 26, "lattice_thermal_diffusivity_mm2_per_s": 3.1, "isochoric_heat_capacity_MJ_per_m3_K": 2.08, "heat_carriers": {"median_free_path_nm": 12, "median_speed_km_per_s": 5.0, "median_lifetime_ps": 2.2, "percent_of_heat_capacity_that_carries_half_the_heat": 3.8}, "heat_carriers_along_the_best_direction": {"median_speed_km_per_s": 5.2, "median_lifetime_ps": 2.1, "percent_of_heat_capacity_that_carries_half_the_heat": 2.8}, "heat_carriers_along_the_worst_direction": {"median_speed_km_per_s": 1.4, "median_lifetime_ps": 4.8, "percent_of_heat_capacity_that_carries_half_the_heat": 0.62}, "frequency_below_which_heat_is_carried_cm-1": {"50%": 132, "90%": 286}, "percent_of_heat_by_frequency_cm-1": {"0 to 100": 45, "100 to 150": 10, "150 to 200": 16, "200 to 250": 11, "250 to 300": 9, "300 to 350": 2, "350 to 400": 3, "over 400": 4}, "percent_of_heat_by_branch": {"1": 9, "2": 7, "3": 12, "4": 26, "5": 14, "6": 3, "7 to 33": 28}, "modes_that_carry_the_most_heat": [{"branch": 3, "at": "q = (1/5, 1/7, −1/11)", "equivalent_wavevectors": 4, "frequency_cm-1": 68, "speed_km_per_s": 8.6, "lifetime_ps": 6.0, "percent_of_heat": 1.9}, {"branch": 3, "at": "q = (0, 1/7, 1/11)", "equivalent_wavevectors": 4, "frequency_cm-1": 66, "speed_km_per_s": 8.3, "lifetime_ps": 5.9, "percent_of_heat": 1.8}, {"branch": 3, "at": "q = (0, 0, 1/11)", "equivalent_wavevectors": 2, "frequency_cm-1": 65, "speed_km_per_s": 9.1, "lifetime_ps": 8.5, "percent_of_heat": 1.8}, {"branch": 3, "at": "q = (1/5, 0, 1/11)", "equivalent_wavevectors": 2, "frequency_cm-1": 69, "speed_km_per_s": 8.7, "lifetime_ps": 7.2, "percent_of_heat": 1.2}, {"branch": 3, "at": "q = (1/5, 0, −1/11)", "equivalent_wavevectors": 2, "frequency_cm-1": 66, "speed_km_per_s": 8.8, "lifetime_ps": 6.1, "percent_of_heat": 1.2}, {"branch": 4, "at": "q = (2/5, 2/7, −1/11)", "equivalent_wavevectors": 4, "frequency_cm-1": 75, "speed_km_per_s": 7.2, "lifetime_ps": 6.7, "percent_of_heat": 1.1}, {"branch": 4, "at": "q = (0, 3/7, 1/11)", "equivalent_wavevectors": 4, "frequency_cm-1": 75, "speed_km_per_s": 7.6, "lifetime_ps": 5.4, "percent_of_heat": 1.0}, {"branch": 4, "at": "q = (1/5, 3/7, 1/11)", "equivalent_wavevectors": 4, "frequency_cm-1": 77, "speed_km_per_s": 7.3, "lifetime_ps": 5.1, "percent_of_heat": 0.9}], "heat_capacity_weighted_anharmonic_linewidth_percent_of_frequency": 2.4, "cubic_forces_at_classical_thermal_displacements_percent_of_harmonic": 12, "four_phonon_percent_of_heat_carrying_phonons_scattering": 27, "tunnelling_percent_of_conductivity": 4}, "structure": {"cell": {"a": 8.756, "b": 6.89, "c": 4.324, "beta": 96.12}, "sites": [["Si", "2a", 0, 0, 0], ["S", "4i", 0.1969, 0, 0.65], ["O", "4i", 0.1589, 0, 0.3065], ["O", "4i", 0.357, 0, 0.7303], ["O", "8j", 0.1071, 0.1643, 0.7921]], "relaxed_in": "r²SCAN+rVV10", "starting_structure": "a calculated one from the Alexandria database"}, "ground_state": {"method": "r²SCAN+rVV10", "program": "dft", "energy_above_hull_meV_per_atom": 96, "magnetic_order": "none"}, "notes_on_the_results": {"notes": ["The direction of the lowest principal value lies along b.", "The conductivity would be 67% higher without four-phonon scattering, and 8% lower in the relaxation-time approximation. The rise without four-phonon scattering is more than those collisions' share suggests, partly since it rests on modes with little other scattering, which are sampled coarsely.", "Our own correction for the longest sound waves, which phono3py's mesh samples poorly, gives 4% of the conductivity.", "The grains' walls are taken to scatter every phonon. The conductivity in grains includes 0.25 W/(m K) of tunnelling, which was calculated again with the walls' scattering added to the modes' widths. The values by axis within one grain include tunnelling.", "Tunnelling isn't calculated again for the mean values without four-phonon scattering and with one isotope of each element, but is held at 0.25 W/(m K).", "By the fitted force constants, the lowest optical mode at Γ is 70 cm⁻¹, moving the atoms mostly along b, with 74% of its kinetic energy on O (46% on O2 and 20% on O3) and 26% on S; and the lowest mode of the waves that double the cell, at q = (1/2, 1/2, 0), is 21 cm⁻¹, with 57% of its kinetic energy on O (29% on O3 and 15% on O1), 29% on S and 13% on Si. Under 40 cm⁻¹ the fit can be off by tens of cm⁻¹, and can hide a weak instability. A mode can be low because its atoms are heavy, so these shares needn't show which atom is held most loosely.", "In its harmonic spectrum, by frozen waves, a mode at Γ or on the zone's boundary is too soft, beside the calculation's noise, to be sure of its frequency or that it's real.", "The remaining notes are on the crystal's structure and ground state.", "The crystal's relaxation moved far from the starting structure.", "The crystal lies 96 meV per atom above another structure of this formula, one from our own calculations in space group R-3, whose strongest bonds, judged by their lengths, form layers."]}, "run_times": {"this_property": ["Drawing of randomly displaced supercells: 2 s on 4 vCPUs (AMD EPYC).", "r²SCAN+rVV10 single point, 94 runs: from 4 s (33 atoms, 18 k-points) to 12 s (55 atoms, 2×2×2 k-mesh) on 16 vCPUs, summing to 11 min.", "r²SCAN+rVV10 single point, 38 runs: from 7 s (33 atoms, 6 k-points) to 12 s (55 atoms, 4 k-points) on 4 vCPUs (Intel Xeon), summing to 5.9 min.", "r²SCAN DFPT permittivity and Born charges with their ground state (11 atoms, 64 k-points, further k-points of its own for the field's response): 8 s on 16 vCPUs (Intel Xeon).", "phono3py and FourPhonon, phonon Boltzmann transport with three-phonon scattering and randomly sampled four-phonon processes, after a fit of force constants to given forces (11 atoms, 770 three-phonon q-points): 4.5 min on 16 vCPUs (AMD EPYC).", "Together these used 4.5 vCPU-hours."]}}